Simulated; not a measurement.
{"formula": "Li6NBr3", "space_group": "Fm-3m", "property": "band gap under pressure", "method": {"name": "r²SCAN, from cells of slightly less and more volume with the shape and atoms relaxed, at 0 K", "program": "dft", "known_error": "In our tests of r²SCAN on nine mostly stiff crystals without moments, the gap's dE/d ln V was on average 1.0 eV from the measured one and its dE/dP 7 meV per GPa, though a soft crystal's error per GPa can be many times that."}, "notes": ["The remaining notes are on the crystal's structure and ground state.", "A real form can lie above another if it is made at high pressure or temperature. DFT can also misrank two forms, as r²SCAN puts rutile above anatase, and hcp Co above bcc.", "The gap in r²SCAN is typically 20 to 30% too narrow, by our tests."], "caution": "Some of these results are doubtful; see the notes after them.", "structure": {"cell": {"a": 8.961}, "sites": [["Li", "24e", 0.2112, 0, 0], ["N", "4a", 0, 0, 0], ["Br", "4b", 0.5, 0.5, 0.5], ["Br", "8c", 0.25, 0.25, 0.25]], "relaxed_in": "r²SCAN", "starting_structure": "a calculated one from the Materials Project"}, "values": {"gap_slope_with_pressure_meV_per_GPa": 98.9, "gap_slope_with_log_volume_eV": -2.64, "least_direct_gap_slope_with_log_volume_eV": -2.87, "hydrostatic_bulk_modulus_GPa": 26.7}, "ground_state": {"method": "r²SCAN", "program": "dft", "energy_above_hull_meV_per_atom": 60, "band_gap_eV": 2.81, "magnetic_order": "none"}, "notes_on_the_results": {"notes": ["With 2% less and more volume (steps of 0.02 in ln V), and the shape and atoms relaxed, the pressure changes by +0.56 and −0.51 GPa, which is a bulk modulus of 26.7 GPa.", "The r²SCAN gap changes by +55 meV when squeezed and by −51 meV when stretched, so dE/d ln V is −2.64 eV and dE/dP is 98.9 meV per GPa.", "The least direct gap changes by +60 meV when squeezed and by −55 meV when stretched, so its dE/d ln V is −2.87 eV and its dE/dP is 107.6 meV per GPa.", "Its elastic constants didn't settle whether the structure is mechanically stable, and these results are for it with its symmetry kept.", "The remaining notes are on the crystal's structure and ground state.", "Another structure of this formula, one from the Materials Project in space group Ibca, lies 52 meV per atom below the crystal."]}, "run_times": {"this_property": ["r²SCAN relaxation in a fixed cell, 3 runs (10 atoms, 6×6×6 k-mesh): from 6 s (1 step) to 14 s (3 steps) on 4 vCPUs (AMD EPYC), summing to 34 s.", "r²SCAN single point with band energies, 3 runs (10 atoms, 4×4×4 k-mesh, bands at 22 k-points): 3 to 4 s each on 4 vCPUs (AMD EPYC), summing to 11 s.", "Together these used 3.0 vCPU-minutes."]}}